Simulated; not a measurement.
{"formula": "YAu4Si2", "space_group": "Cmmm", "property": "Bader charges", "method": {"name": "r²SCAN, with Bader's analysis of the density", "program": "our DFT code", "known_error": "In our tests on over 100 crystals, our DFT code's and VASP's mean charges of an element differed by 0.01 e in the median, and by about 0.3 e at most, in perchlorates, where our DFT code's match a calculation with all the electrons."}, "notes": ["A Bader charge is not an oxidation state: in a salt it's usually smaller, and in an alloy it also counts how the atoms share the space.", "Our own script averages the atoms' charges, and gives any maximum of the density on a bond between two like atoms of a non-metal or metalloid to those atoms.", "Electrons between the atoms, as in an electride, count as an atom's unless the density has a maximum there.", "The values leave out spin–orbit coupling."], "values": {"mean_charges_e": {"Y": 1.84, "Au": -0.69, "Si": 0.46}, "mean_basin_volumes_Å3": {"Y": 15.3, "Au": 21.1, "Si": 14.0}}, "structure": {"cell": {"a": 4.319, "b": 13.705, "c": 4.311}, "sites": [["Y", "2a", 0, 0, 0], ["Au", "4i", 0, 0.3272, 0], ["Au", "4j", 0, 0.1714, 0.5], ["Si", "4j", 0, 0.4154, 0.5]], "relaxed_in": "r²SCAN", "starting_structure": "a calculated one, made by putting other elements into a structure from the Materials Project or the Crystallography Open Database and relaxing it with the learned potential PET-OMat"}, "ground_state": {"method": "r²SCAN", "program": "our DFT code", "energy_above_hull_meV_per_atom": 0, "magnetic_order": "none"}, "run_times": {"this_property": ["Our DFT code, r²SCAN single point with Bader charges (7 atoms, 672 k-points): 28 s on 4 vCPUs (AMD EPYC)."]}}